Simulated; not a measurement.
{"formula": "Ca2PbBr6", "space_group": "C2/m", "property": "refractive index and optical absorption", "method": {"name": "r²SCAN with spin–orbit coupling, by independent particles, with the shift that would give HSE06's gap without the coupling, and without excitons, local fields or phonons", "program": "dft", "known_error": "In our tests it missed 15 measured gaps of compounds of Tl, Pb or Bi by 0.4 eV on average, mostly too low, and eight refractive indices were 4% too high."}, "notes": ["Each transition is smeared by 0.1 eV, which limits how well an onset is placed.", "Local fields would lower the index and the absorption most for light polarised perpendicular to its layers. In our tests on four layered semiconductors, that index less the one within the layers was 0.2 to 0.6 too high, so a large birefringence may be half the real one, and a small one many times too small or of the wrong sign.", "In our tests on five halides of Tl or Pb, HSE06's gap with the coupling was 0.4 to 1.0 eV narrower than the measured one.", "The remaining notes are on the crystal's structure and ground state.", "Without spin–orbit coupling, the gap in r²SCAN+rVV10 of a halide of Tl or Pb is typically about 10% too narrow.", "With spin–orbit coupling a gap in r²SCAN+rVV10 is usually too narrow, so it needn't be nearer the real one than the gap without."], "structure": {"cell": {"a": 17.56, "b": 4.281, "c": 8.016, "beta": 96.21}, "sites": [["Ca", "4i", 0.3323, 0, 0.6618], ["Pb", "2a", 0, 0, 0], ["Br", "4i", 0.172, 0, 0.0943], ["Br", "4i", 0.1673, 0, 0.5836], ["Br", "4i", 0.4975, 0, 0.7333]], "relaxed_in": "r²SCAN+rVV10", "starting_structure": "a calculated one from the Alexandria database"}, "values": {"refractive_index_at_long_wavelengths": 1.95, "electronic_permittivity": 3.79, "refractive_index_at_589_nm": 2.02, "refractive_index_at_589_nm_by_polarisation": {"at 36° from a": 1.97, "along b": 2.03, "at 42° from c": 2.05}, "birefringence_at_long_wavelengths": 0.076, "birefringence_at_589_nm": 0.087, "abbe_number": 17, "onset_of_direct_absorption_at_1_per_μm_eV": 3.7, "onset_above_band_gap_eV": 0.05, "onset_of_direct_absorption_at_10_per_μm_eV": 3.94, "direct_absorption_at_589_nm_per_μm": 0, "efficiency_of_an_ideal_solar_cell_0.5_μm_thick_by_direct_absorption_percent": 0.5}, "ground_state": {"method": "r²SCAN+rVV10", "program": "dft", "energy_above_hull_meV_per_atom": 13, "magnetic_order": "none"}, "notes_on_the_results": {"notes": ["Every transition is moved up by 0.45 eV, which without the coupling would make the least direct gap 4.35 eV, as in HSE06. The coupling narrows r²SCAN's least direct gap by 0.64 eV, to 3.25 eV, which the shift makes 3.70 eV. It narrows r²SCAN's band gap by 0.63 eV, and the same change turns the 4.29 eV in HSE06 into 3.65 eV.", "All polarisations reach 1 per μm together, at 3.70 eV.", "Up to 11 eV, the mean ε₂, smoothed by 0.1 eV, has peaks of 2.0 at 4.3 eV, 5.3 at 6.9 eV and 4.1 at 8.6 eV.", "Without the coupling, by the same functional and shift, absorption would reach 1 per μm at 4.35 eV, which is 0.06 eV above its band gap of 4.29 eV; the spread between polarisations would be 0.54 eV; the index at 589 nm would be 1.98; the Abbe number would be 22.1; a film's efficiency would be 0.0%."]}, "run_times": {"this_property": ["r²SCAN single point, 2 runs (9 atoms): 9 s (36 k-points) and 17 s (150 k-points) on 4 vCPUs.", "r²SCAN single point with band energies (9 atoms, 36 k-points, bands at 86 k-points): 8 s on 16 vCPUs (AMD EPYC).", "r²SCAN single point with band energies, 2 runs (9 atoms, 36 k-points): 12 s (bands at 26 k-points) and 16 s (bands at 39 k-points) on 4 vCPUs (AMD EPYC).", "HSE06 single point with band energies (9 atoms, 25 k-points, bands at 7 k-points): 15 s on 16 vCPUs (AMD EPYC).", "r²SCAN+SOC single point with band energies (9 atoms, 36 k-points, with a search for the band edges over many further k-points): 8 s on 16 vCPUs (AMD EPYC).", "r²SCAN+SOC single point with independent-particle optics (9 atoms, 48 k-points, 1,296-point k-mesh for the optics, 200 bands): 4.0 min on 16 vCPUs (AMD EPYC).", "r²SCAN single point with independent-particle optics (9 atoms, 48 k-points, 1,296-point k-mesh for the optics, 100 bands): 31 s on 16 vCPUs (AMD EPYC).", "r²SCAN single point with independent-particle optics (9 atoms, 60 k-points, 30-point k-mesh for the optics, 100 bands, k·p interpolation between the k-points): 43 s on 4 vCPUs (AMD EPYC).", "Together these used 88 vCPU-minutes."]}}